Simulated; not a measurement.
{"formula": "Ba3Hf2O7", "space_group": "I4/mmm", "property": "band gap under pressure", "method": {"name": "r²SCAN, from cells of slightly less and more volume with the shape and atoms relaxed, at 0 K", "program": "dft", "known_error": "In our tests of r²SCAN on nine mostly stiff crystals without moments, the gap's dE/d ln V was on average 1.0 eV from the measured one and its dE/dP 7 meV per GPa, though a soft crystal's error per GPa can be many times that."}, "notes": ["The slopes leave out spin–orbit coupling, which can change them.", "The remaining notes are on the crystal's structure and ground state.", "The gap in r²SCAN is typically 20 to 30% too narrow, by our tests."], "caution": "Some of these results are doubtful; see the notes after them.", "structure": {"cell": {"a": 4.174, "c": 21.812}, "sites": [["Ba", "2a", 0, 0, 0], ["Ba", "4e", 0, 0, 0.1861], ["Hf", "4e", 0, 0, 0.4032], ["O", "2b", 0, 0, 0.5], ["O", "4e", 0, 0, 0.3078], ["O", "8g", 0, 0.5, 0.0958]], "relaxed_in": "r²SCAN", "starting_structure": "a calculated one from the Materials Project"}, "values": {"gap_slope_with_pressure_meV_per_GPa": null, "gap_slope_with_log_volume_eV": null, "least_direct_gap_slope_with_log_volume_eV": -0.47, "hydrostatic_bulk_modulus_GPa": 134}, "ground_state": {"method": "r²SCAN", "program": "dft", "energy_above_hull_meV_per_atom": 0, "band_gap_eV": 4.19, "band_gap_with_spin_orbit_eV": 4.15, "magnetic_order": "none"}, "notes_on_the_results": {"notes": ["With 2% less and more volume (steps of 0.02 in ln V), and the shape and atoms relaxed, the pressure changes by +2.83 and −2.54 GPa, which is a bulk modulus of 134 GPa. Each 1% of volume changes a by 0.31% and c by 0.39%.", "The r²SCAN gap changes by +8 meV when squeezed and by −34 meV when stretched. Those make no single slope, as the top of the valence bands moves to another k-point when stretched. The squeezed side alone gives a dE/d ln V of −0.40 eV and the stretched side −1.72, and neither counts as a result.", "The least direct gap changes by +7 meV when squeezed and by −12 meV when stretched, so its dE/d ln V is −0.47 eV and its dE/dP is 3.5 meV per GPa. The two sides differ, so that slope is rough.", "A slope of under 1 eV in the volume is within the method's error, so even its sign is unsure."]}, "run_times": {"this_property": ["r²SCAN relaxation in a fixed cell, 5 runs (12 atoms, 243 k-points): from 14 s to 39 s (both of those: 6 steps) on 16 vCPUs, summing to 1.8 min.", "r²SCAN single point with band energies, 3 runs (12 atoms, 64 k-points, bands at 28 k-points): 6 s each on 4 vCPUs (AMD EPYC), summing to 18 s.", "Together these used 30 vCPU-minutes."]}}